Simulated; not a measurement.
{"formula": "Y2Co2B2CN", "space_group": "P4mm", "property": "magnetocrystalline anisotropy and orbital moments", "method": {"name": "r²SCAN with spin–orbit coupling, in the projected form, by second variation, summed by tetrahedra, without the spins' canting", "program": "dft", "known_error": "On 20 ferromagnetic metals in our tests, given their measured structures and orders, it had the measured easy direction for 16 and the anisotropy constant within a factor of two for 10, but another order can reverse its sign. r²SCAN has no unique form for spins that can tilt. On 60 random magnets with small cells, in the DFT code but with smearing, older PAW data and coarser k-meshes, the spin–orbit part in its multicollinear form, which we trust less, differed from the projected form's by a median of 21%, and had the other sign for 6."}, "notes": ["The anisotropy is for 0 K, and includes the dipolar energy. We haven't tested the orbital moments against measurements.", "An element's sites are numbered as they come in the structure.", "The remaining notes are on the crystal's structure and ground state.", "r²SCAN can give a metal moments that are too large, or that the real one lacks, and can choose the wrong order."], "values": {"anisotropy_constant_MJ_per_m3": -0.29, "anisotropy_energy_meV_per_magnetic_atom": -0.085, "easy_plane_at_right_angles_to": "c", "direction_is_clear_of_the_k_point_error": true, "orbital_moments_μB": {"spins along c": {"Co": 0.027}, "spins along a": {"Co": 0.052}}}, "structure": {"cell": {"a": 3.502, "c": 7.563}, "sites": [["Y", "1a", 0, 0, 0], ["Y", "1b", 0.5, 0.5, 0.3305], ["Co", "2c", 0.5, 0, 0.6713], ["B", "1a", 0, 0, 0.5222], ["B", "1b", 0.5, 0.5, 0.8201], ["C", "1a", 0, 0, 0.3202], ["N", "1b", 0.5, 0.5, 0.0158]], "relaxed_in": "r²SCAN", "starting_structure": "a calculated one from the Open Quantum Materials Database"}, "ground_state": {"method": "r²SCAN", "program": "dft", "energy_above_hull_meV_per_atom": 35, "magnetic_order": "antiferromagnetic"}, "notes_on_the_results": {"notes": ["In the calculated order, spins are parallel out to 7.43 Å, and opposed in all of the Co–Co pairs at 7.56 Å and in none at 7.83 Å. The real crystal's pattern can be another.", "Spin–orbit coupling is added to the collinear state by second variation. In r²SCAN the spin moments within atomic spheres are Co ±0.69, B1 ±0.04, B2 ±0.04 μB.", "The spins lie in the plane at right angles to c. Along c they cost 0.085 meV per magnetic atom more, so K = −0.294 MJ/m³, to within about 0.034 from the k-points and how they are summed.", "In meV per magnetic atom, the energy along a less that along c is made of −0.097 from spin–orbit coupling in second variation with smearing, +0.020 from removing the smearing and −0.008 from the dipolar fields between the atoms (without a sample's shape). Half the change in each element's spin–orbit energy is Y −0.001, Co −0.091, B +0.000, C +0.001, N +0.000. That splits what two elements cause together equally between them, and would add up to the first part if second order were exact.", "Orbital moments are means over a site's atoms, projected on orthogonalised (Löwdin) atomic orbitals, in second variation, and positive where parallel to the atom's spin.", "The dipolar part is summed over the spin density of the run without spin–orbit coupling. It leaves out each atom's field on itself, taking an atom to be all the points that lie nearest to it. With touching spheres as the atoms, it would be −0.009 meV per magnetic atom, in place of −0.008.", "In its projected form, r²SCAN sees the spin density only along the direction that is being tested, so a tilt of the spins away from that direction has no exchange field. Symmetry lets the spins cant when they lie along some of these directions. The projected form leaves out the energy of that canting, which can exceed the whole anisotropy, and reverse its sign.", "The finest k-mesh has 2,904 points. The directions' energies are summed on it by tetrahedra, which have no smearing but converge more slowly with the k-mesh. The density, the spin and orbital moments and the elements' shares have a Gaussian smearing of 0.1 eV. The PAW data and the cutoff, of 561 eV, are the defaults of the DFT code."]}, "run_times": {"this_property": ["r²SCAN single point (16 atoms, 363 k-points, spin-polarised): 30 s on 4 vCPUs (Intel Xeon).", "NumPy and SciPy, dipolar sum over the spin density: 5 s on 4 vCPUs (Intel Xeon).", "r²SCAN single point with force-theorem magnetic anisotropy, continued from the converged state (16 atoms, 363 k-points, 2,904-point k-mesh for the non-self-consistent bands, spin-polarised): 8.5 min on 4 vCPUs (Intel Xeon).", "Together these used 36 vCPU-minutes."]}}